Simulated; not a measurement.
{"formula": "Rb3Y2HfS6", "space_group": "C2/m", "property": "plasma frequency and Fermi velocity", "method": {"name": "r²SCAN+rVV10", "program": "The DFT code and BoltzTraP2 26.3.1", "known_error": "In our tests on 28 metals, its plasma frequencies missed the measured ones by 13% in the median and were mostly too high, most of all in the magnets Fe and FeSn, at 1.7 and 2.6 times the measured."}, "notes": ["BoltzTraP2 interpolated the bands from 546 irreducible k-points. The sums over the Fermi surface are at 300 K, without spin–orbit coupling. The plasma frequency is Drude's, unscreened. All electrons are taken to have one mean free path λ, which isn't calculated. Correlations that make electrons heavier are left out."], "values": {"plasma_frequency_eV": 2.13, "rms_fermi_velocity_1e5_m_per_s": 3.57, "resistivity_times_mean_free_path_1e-16_ohm_m2": 41.3, "lowest_plasma_frequency_eV": 1.35, "highest_plasma_frequency_eV": 2.44, "resistivity_times_mean_free_path_along_best_axis_1e-16_ohm_m2": 31.9, "resistivity_times_mean_free_path_along_worst_axis_1e-16_ohm_m2": 87.5}, "structure": {"cell": {"a": 6.805, "b": 11.789, "c": 7.952, "beta": 106.62}, "sites": [["Rb", "2a", 0, 0, 0], ["Rb", "4g", 0, 0.3289, 0], ["Y", "4h", 0, 0.1662, 0.5], ["Hf", "2d", 0, 0.5, 0.5], ["S", "4i", 0.2485, 0, 0.6941], ["S", "8j", 0.2221, 0.3419, 0.6921]], "relaxed_in": "r²SCAN+rVV10", "starting_structure": "a calculated one from the Alexandria database"}, "ground_state": {"method": "r²SCAN+rVV10", "program": "dft", "energy_above_hull_meV_per_atom": 41, "magnetic_order": "none"}, "notes_on_the_results": {"notes": ["The plasma frequency is 2.44 eV at 2° from a, 2.41 along b and 1.35 at 2° from the normal to the ab plane, with a root mean square of 2.13. On their own k-mesh, these sums have 0.35 states per eV and atom at the Fermi level.", "The resistivity times λ is 31.9 × 10⁻¹⁶ Ω m² at 2° from a, 33.5 along b and 87.5 at 2° from the normal to the ab plane, with a harmonic mean of 41.3.", "The remaining notes are on the crystal's structure and ground state.", "The ground state's Fermi level lies about 0.4 eV above a gap of about 2.4 eV, with 1 electron between them for every 12 atoms."]}, "run_times": {"this_property": ["r²SCAN+rVV10 single point with band energies, 5 runs (12 atoms, 180 k-points): from 12 s (bands at 77 k-points) to 23 s (bands at 223 k-points) on 16 vCPUs, summing to 90 s.", "BoltzTraP2, band interpolation and Boltzmann transport, 3 runs (12 atoms, 3 bands): from 2 s (77 irreducible k-points) to 4 s (546 irreducible k-points) on 4 vCPUs (Intel Xeon), summing to 10 s.", "Together these used 25 vCPU-minutes."]}}